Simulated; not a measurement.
{"material": "P6₃/mmc Cr₂AlC(0001) on Fd-3m TiW(111) [bcc (111)]", "family": "joints between two conductors", "design": {"substrate": "TiW", "film": "Cr2AlC", "fit": 1}, "method": "One abrupt interface between two stoichiometric slabs in vacuum, at 0 K, with the film strained to the substrate. Indices are on the axes of each space group's standard setting. Each crystal was relaxed beforehand in r²SCAN+rVV10 in VASP. The learned potential PET-MAD ranked its faces and endings, and with D3 chose the arrangement, and but for magnetic metals and some other magnets set the film's thinning and inner displacements and each slab's far face, which DFT holds as they are. r²SCAN+rVV10 in our DFT code (PAW, 480 eV, dipole correction) relaxed up to 6 Å on each side of the interface, and the same atoms of each slab alone, for up to three pairs of endings. The values are those of the pair with the highest work of separation less the cost of its two cuts, which is the potential's less what the bare slabs gain in DFT.", "check_against_measurements": {"summary": "The works were compared with published values for 30 pairs. The 6 pairs of solid elements, whose values rest on estimated surface energies, were 0.27 J/m² off (root mean square), but the 24 of a metal on a carbide, nitride or boride, mostly measured as liquid drops and then raised by 28% (the median by which the solid metals' calculated surface energies exceed their liquids' measured surface tensions), were 1.3 J/m² too high on average, and their differences hardly beat predicting none (1.15 against 1.26 J/m²). The work functions of 41 faces, nearly all of elements, were 0.31 eV off, and 0.11 eV too low on average. Works between other compounds, and the distance, are unchecked. About a fifth of the library was added after this comparison: most of its magnets, ordered alloys and semimetals, every crystal of over 24 atoms, and those with Pr, Nd or a noble gas.", "properties": {"work of separation": {"bar": "missed, with an error in a change of 1.18 J/m², against a bar of 0.45 and 1.44 for predicting no change", "least_change_taken_as_resolved": "1.45 J/m²"}, "contact potential": {"bar": "missed, with an error in a change of 0.41 eV, against a bar of 0.30 and 0.82 for predicting no change", "least_change_taken_as_resolved": "0.45 eV"}}}, "warnings": ["Under this face, TiW's ordered cell has planes with unlike shares of Ti and W, where a random alloy's are alike. So its bare levels and the values belong to this ordering and ending, and needn't be the alloy's.", "Cr₂AlC is taken to have no magnetic order, and so has no spin here, whether or not r²SCAN would give it a moment.", "TiW is a small ordered cell, which stands for a crystal whose mixed atoms are usually disordered.", "Nothing tests how far the two crystals would react in time, or whether this interface could be grown. Other faces, endings or oxygen contents can give very different values."], "substrate": {"formula": "TiW", "space_group": "Fd-3m", "lattice_lengths_A": [6.341, 6.341, 6.341], "face": "(111)", "cells_in_the_ending": 1, "outer_planes_before_relaxing": "Ti, Ti at 0.9 Å, W at 1.8 Å, W at 2.7 Å", "on_the_relaxed_bare_face": "each element's outermost atom lies at a depth of 0.0 Å for Ti and 1.6 Å for W", "bare_work_function_eV": 3.46}, "film": {"formula": "Cr2AlC", "space_group": "P6_3/mmc", "lattice_lengths_A": [2.824, 2.824, 12.603], "face": "(0001)", "cells_in_the_ending": 1, "outer_planes_before_relaxing": "Cr, C at 1.1 Å, Cr at 2.1 Å", "on_the_relaxed_bare_face": "each element's outermost atom lies at a depth of 0.0 Å for Cr, 1.0 Å for C and 4.1 Å for Al", "note": "The lattice lengths are the unstrained crystal's, and the bare levels the strained film's.", "bare_work_function_eV": 4.62}, "fit": "7 cells of Cr₂AlC(0001) on 3 of TiW(111), with [1-540] along [1-21], in 52.2 Å² and 104 atoms; the film is strained by +3.9% and +3.9% in the plane and −3.2% along its normal", "values": {"work_of_separation_J_per_m2": 4.64, "shortest_distance_across_A": 2.47, "contact_potential_eV": 1.15}, "standard_errors": {"work_of_separation_J_per_m2": 0.09, "contact_potential_eV": 0.5, "shortest_distance_across_A": 0.1}, "definitions": {"work_of_separation_J_per_m2": "The energy to part the interface into two relaxed slabs, with the film still strained.", "shortest_distance_across_A": "The shortest distance between an atom of the substrate and one of the film.", "contact_potential_eV": "The film's work function less the substrate's, on the bare faces that join.", "standard_errors": "Rough allowances for tied endings, a field in a slab, charge in r²SCAN's bands or a semimetal's gap on the k-mesh. They aren't statistical, and leave out the method's own error."}, "search": ["the learned potential PET-MAD, with D3's dispersion, relaxed 96 placings of 6 pairs of endings, and has a work of separation of 4.96 J/m² for this one", "TiW ends, before relaxing and in one cell of its face, in Ti, Ti at 0.9 Å, W at 1.8 Å, W at 2.7 Å", "Cr₂AlC ends, before relaxing and in one cell of its face, in Cr, C at 1.1 Å, Cr at 2.1 Å", "TiW's indices are on its ordered cell's axes, and its (111) is the (111) face of its parent bcc"], "other_endings": ["in the same DFT with TiW ending in W, W at 0.9 Å, Ti at 1.8 Å, Ti at 2.7 Å, which ranks 0.03 J/m² behind: contact potential +0.16 eV and work of separation 4.80 J/m², with a bare work function of 4.46 eV for TiW and C–W nearest across (its joined cell's furthest atom, of C, moved 0.48 Å)", "in the same DFT with TiW ending in Ti, W at 0.9 Å, W at 1.8 Å, Ti at 2.7 Å, which ranks 0.12 J/m² behind: contact potential +1.36 eV and work of separation 4.47 J/m², with a bare work function of 3.26 eV for TiW and Cr–Ti nearest across (its joined cell's furthest atom, of Ti, moved 0.34 Å)", "another pair of endings ties with the first, in this ranking or in the potential's alone, so its values could have come first"], "bonding": "shortest distance across 2.47 Å (Cr–Ti, the film's atom first); contacts within 1.17 times their covalent radii and 0.7 Å of both atoms' shortest: Cr–Ti 34.5 per nm² at 2.47–3.07 Å, Cr–W 1.9 per nm² at 3.23 Å", "structure": {"cell_A": [[0.0, 7.766, 0.0], [-6.726, -3.883, 0.0], [0.0, 0.0, 38.4]], "symbols": "W W Ti Ti W W Ti Ti W W Ti Ti W W Ti Ti W W Ti Ti W W Ti Ti W W Ti Ti W W Ti Ti W W Ti Ti W W Ti Ti W W Ti Ti W W Ti Ti Al Cr C Cr Al Cr C Cr Al Cr C Cr Al Cr C Cr Al Cr C Cr Al Cr C Cr Al Cr C Cr Al Cr C Cr Al Cr C Cr Al Cr C Cr Al Cr C Cr Al Cr C Cr Al Cr C Cr Al Cr C Cr", "substrate_atoms": 48, "positions_from_the_learned_potential_A": [[-4.48, -0.01, 6.65], [-2.24, 1.29, 7.36], [-4.48, 2.59, 8.05], [-4.48, -0.0, 9.13], [-2.24, 1.29, 10.02], [-4.49, 2.59, 10.93], [-4.48, 0.0, 11.83], [-2.24, 1.29, 12.75], [-4.48, 2.59, 13.66], [-4.48, 0.0, 14.58], [-2.24, 1.29, 15.46], [-4.49, 2.58, 16.41], [-4.5, -0.02, 17.27], [-2.24, 1.3, 18.17], [-4.45, 2.76, 19.18], [-4.45, 0.34, 19.89], [-6.73, 3.88, 6.65], [-4.48, 5.17, 7.36], [-6.72, -1.3, 8.05], [-0.0, 7.76, 9.13], [-4.48, 5.18, 10.02], [-0.0, 2.59, 10.93], [0.0, 0.0, 11.83], [-4.48, 5.18, 12.75], [-6.73, -1.29, 13.66], [0.0, 0.0, 14.58], [-4.48, 5.18, 15.48], [-0.0, 2.6, 16.41], [-6.7, 3.89, 17.27], [-4.48, -2.58, 18.3], [-6.6, -1.39, 19.17], [-0.3, -0.13, 19.89], [-2.24, 3.88, 6.65], [-6.72, 1.29, 7.36], [-2.24, 6.47, 8.05], [-2.24, 3.88, 9.13], [-0.0, 5.18, 10.02], [-2.24, -1.29, 10.93], [-2.24, 3.88, 11.83], [-6.73, 1.29, 12.75], [-2.24, 6.47, 13.66], [-2.24, 3.88, 14.58], [-6.72, 1.3, 15.51], [-2.23, 6.47, 16.41], [-2.25, 3.91, 17.28], [-6.72, 1.3, 18.37], [-2.39, -1.34, 19.17], [-1.97, 3.7, 19.9], [-3.51, 2.42, 31.75], [-5.11, 1.85, 29.64], [-4.79, 3.52, 28.63], [-3.51, 2.41, 27.59], [-5.09, 1.89, 25.53], [-3.4, 2.36, 23.33], [-4.84, 3.51, 22.69], [-5.27, 2.05, 21.48], [-5.43, 0.2, 31.75], [-0.31, 3.52, 29.64], [-6.71, 1.3, 28.63], [-5.43, 0.19, 27.59], [-0.29, 3.49, 25.53], [-5.28, 0.28, 23.49], [-6.71, 1.31, 22.57], [-0.06, 3.58, 21.48], [-2.55, -0.36, 31.75], [-4.15, -0.92, 29.64], [-3.83, 0.75, 28.63], [-2.55, -0.36, 27.59], [-4.11, -0.84, 25.56], [-2.55, -0.23, 23.33], [-3.87, 0.76, 22.17], [-4.13, -1.2, 21.54], [-0.63, 1.86, 31.75], [-2.23, 1.3, 29.64], [-1.91, 2.96, 28.63], [-0.63, 1.86, 27.59], [-2.23, 1.3, 25.51], [-0.73, 1.8, 23.33], [-1.88, 3.0, 22.16], [-2.23, 1.3, 21.11], [-4.47, -2.58, 31.75], [-6.07, -3.14, 29.64], [-5.75, -1.47, 28.63], [-4.47, 5.18, 27.59], [-6.16, -3.14, 25.56], [-4.47, -2.58, 23.69], [-5.74, -1.41, 22.68], [-5.82, -2.97, 21.53], [-1.59, 4.63, 31.75], [-3.19, 4.07, 29.64], [-2.87, 5.74, 28.63], [-1.59, 4.63, 27.59], [-3.14, 4.0, 25.56], [-1.59, 4.46, 23.49], [-2.83, 5.71, 22.7], [-3.45, 4.22, 21.53], [-6.39, 2.97, 31.75], [-1.27, 6.29, 29.64], [-0.95, 0.19, 28.63], [-6.39, 2.96, 27.59], [-1.3, 6.3, 25.53], [-6.54, 3.06, 23.49], [-0.93, 0.16, 22.16], [-1.35, 6.07, 21.49]], "relaxed_positions_A": [[-4.48, -0.01, 6.65], [-2.24, 1.29, 7.36], [-4.48, 2.59, 8.05], [-4.48, -0.0, 9.13], [-2.24, 1.29, 10.02], [-4.49, 2.59, 10.93], [-4.48, 0.0, 11.83], [-2.24, 1.29, 12.75], [-4.48, 2.59, 13.66], [-4.48, 0.0, 14.58], [-2.24, 1.3, 15.45], [-4.5, 2.57, 16.49], [-4.39, -0.07, 17.26], [-2.24, 1.3, 18.19], [-4.03, 2.85, 19.47], [-5.11, 0.41, 19.77], [-6.73, 3.88, 6.65], [-4.48, 5.17, 7.36], [-6.72, -1.3, 8.05], [0.0, 7.76, 9.13], [-4.48, 5.18, 10.02], [-0.0, 2.59, 10.93], [0.0, 0.0, 11.83], [-4.48, 5.18, 12.75], [-6.73, -1.29, 13.66], [0.0, 0.0, 14.58], [-4.49, 5.18, 15.46], [-0.01, 2.61, 16.49], [-6.71, 4.0, 17.26], [-4.48, -2.59, 18.24], [-6.73, -1.81, 19.47], [-0.03, -0.74, 19.77], [-2.24, 3.88, 6.65], [-6.72, 1.29, 7.36], [-2.24, 6.47, 8.05], [-2.24, 3.88, 9.13], [-0.0, 5.18, 10.02], [-2.24, -1.29, 10.93], [-2.24, 3.88, 11.83], [-6.73, 1.29, 12.75], [-2.24, 6.47, 13.66], [-2.24, 3.88, 14.58], [-6.73, 1.3, 15.46], [-2.22, 6.47, 16.49], [-2.35, 3.84, 17.26], [-6.73, 1.3, 17.88], [-2.69, -1.03, 19.47], [-1.58, 4.23, 19.77], [-3.52, 2.42, 31.98], [-5.12, 1.86, 29.87], [-4.8, 3.52, 28.86], [-3.52, 2.41, 27.82], [-5.1, 1.87, 25.78], [-3.47, 2.37, 23.68], [-4.78, 3.52, 22.76], [-5.16, 1.89, 21.74], [-5.44, 0.2, 31.98], [-0.32, 3.52, 29.87], [-6.72, 1.3, 28.86], [-5.44, 0.19, 27.82], [-0.32, 3.5, 25.78], [-5.42, 0.18, 23.77], [-6.72, 1.3, 22.8], [-0.26, 3.53, 21.74], [-2.56, -0.36, 31.98], [-4.16, -0.92, 29.87], [-3.84, 0.75, 28.86], [-2.56, -0.36, 27.82], [-4.12, -0.9, 25.79], [-2.55, -0.3, 23.67], [-3.82, 0.75, 22.61], [-4.19, -0.94, 21.7], [-0.64, 1.86, 31.98], [-2.24, 1.3, 29.87], [-1.92, 2.96, 28.86], [-0.64, 1.86, 27.82], [-2.24, 1.3, 25.77], [-0.69, 1.83, 23.68], [-1.92, 2.94, 22.61], [-2.24, 1.3, 21.42], [-4.48, -2.58, 31.98], [-6.08, -3.14, 29.87], [-5.76, -1.47, 28.86], [-4.48, 5.18, 27.82], [-6.11, -3.12, 25.79], [-4.48, -2.58, 23.78], [-5.77, -1.5, 22.76], [-6.05, -3.16, 21.7], [-1.6, 4.63, 31.98], [-3.2, 4.07, 29.87], [-2.88, 5.74, 28.86], [-1.6, 4.63, 27.82], [-3.2, 4.04, 25.79], [-1.61, 4.61, 23.76], [-2.89, 5.76, 22.76], [-3.2, 4.11, 21.7], [-6.4, 2.97, 31.98], [-1.28, 6.29, 29.87], [-0.96, 0.19, 28.86], [-6.4, 2.96, 27.82], [-1.29, 6.31, 25.78], [-6.41, 2.99, 23.77], [-0.97, 0.21, 22.61], [-1.29, 6.24, 21.74]], "largest_force_eV_per_A": 0.061}, "run_times": ["structure search with the learned potential PET-MAD and D3 (104 atoms): 195 s on 16 vCPUs (Intel Xeon).", "r²SCAN+rVV10 relaxation of a slab in our DFT code, 7 runs (48 to 104 atoms): 81 to 884 s each on 16 vCPUs (AMD EPYC, Intel Xeon).", "r²SCAN+rVV10 single point of a slab in our DFT code, 7 runs (48 to 104 atoms): 38 to 359 s each on 16 vCPUs (AMD EPYC, Intel Xeon)."]}